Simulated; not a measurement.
{"formula": "Ca4AsBr5", "space_group": "C2/m", "property": "orbital make-up of the electronic states", "method": {"name": "r²SCAN+rVV10, with Löwdin's projections of the states", "program": "our DFT code", "known_error": "In our tests on 61 crystals, our DFT code and VASP agreed within 0.05 eV on a centre and 1 point on a share nine times in ten, but another choice of orbitals often changes a share by 10 to 60% of itself, and typically moves a centre by 0.1 eV, or by 0.3 for an early metal's d and 0.7 for a metal's p."}, "notes": ["Our DFT code projects the states on free atoms' orbitals, made orthogonal by Löwdin's method, and our own script averages over energy, so counts and shares are approximate.", "A shell's centre is the mean energy of the middle 80% of its filled states, over all its element's atoms, and its marks are the means around their 10% and 90% points. Its count includes its share of the bonds, so a formally empty shell has one too.", "Energies are from the valence-band top, and states are counted down to −17 eV. A shell may have gaps between its marks, so its centre is a mean and needn't be a level. Weight in a distant band can pull a mark far out, and the centre too.", "The shares of the highest filled and the lowest empty state are means over any states that are degenerate with them. Those within 0.3 eV can differ, since a flatter band nearby can outweigh that state.", "The rest of the states lies in shells that aren't named, such as most elements' outer s, or in no orbital, as between the atoms. Most metals' empty p shells aren't projected on, so their neighbours' counts and shares take in part of that weight.", "The empty d shell of Ca is projected on for the shares, and not for the counts.", "The d shell of Ca is wide enough to take in part of the neighbours' states, so its weight in the filled states can be too high.", "These states are calculated without spin–orbit coupling, which would split Br 4p.", "The remaining notes are on the crystal's structure and ground state.", "The gap of a halide in r²SCAN+rVV10 is typically 25 to 35% too narrow, by our tests."], "values": {"filled_shells": {"As 4s": {"electrons_per_atom": 1.8, "centre_eV": -9.09, "lower_mark_eV": -9.2, "upper_mark_eV": -8.7}, "As 4p": {"electrons_per_atom": 5.1, "centre_eV": -0.85, "lower_mark_eV": -1.7, "upper_mark_eV": -0.4}, "Br 4p": {"electrons_per_atom": 5.7, "centre_eV": -3.68, "lower_mark_eV": -4.6, "upper_mark_eV": -2.9}}, "shares_within_0.3_eV_of_the_valence_band_top_percent": {"As 4p": 70, "Ca 3d": 26, "Br 4p": 2, "the rest": 2}, "shares_within_0.3_eV_of_the_conduction_band_bottom_percent": {"Ca 3d": 90, "Br 4p": 2, "As 4p": 1, "the rest": 7}, "shares_of_the_highest_filled_state_percent": {"As 4p": 73, "Ca 3d": 23, "Br 4p": 3, "the rest": 1}, "shares_of_the_lowest_empty_state_percent": {"Ca 3d": 91, "Br 4p": 1, "the rest": 8}}, "structure": {"cell": {"a": 18.193, "b": 4.222, "c": 8.247, "beta": 105.53}, "sites": [["Ca", "4i", 0.1636, 0, 0.1048], ["Ca", "4i", 0.497, 0, 0.7597], ["As", "2a", 0, 0, 0], ["Br", "2c", 0, 0, 0.5], ["Br", "4i", 0.3311, 0, 0.1484], ["Br", "4i", 0.3301, 0, 0.655]], "relaxed_in": "r²SCAN+rVV10", "starting_structure": "a calculated one from the Alexandria database"}, "ground_state": {"method": "r²SCAN+rVV10", "program": "our DFT code", "energy_above_hull_meV_per_atom": 2, "magnetic_order": "none"}, "run_times": {"this_property": ["Our DFT code, r²SCAN+rVV10 single point with density of states, 2 runs (10 atoms, 144 k-points, 1,372-point k-mesh for the density of states): 29 to 33 s each on 16 vCPUs (AMD EPYC).", "Of these, the runs added for the analysis of the shells (methods run: r²SCAN+rVV10) used 8.8 vCPU-minutes.", "Of these, the runs added for the analysis of the band edges (methods run: r²SCAN+rVV10) used 7.7 vCPU-minutes.", "A calculation may also rest on runs that weren't added for it."]}}